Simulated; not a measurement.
{"formula": "LiCr2TiSe6", "space_group": "P-3m1", "property": "Bader charges", "method": {"name": "r²SCAN+rVV10, with Bader's analysis of the density", "program": "our DFT code", "known_error": "In our tests on over 100 crystals, our DFT code's and VASP's mean charges of an element differed by 0.01 e in the median, and by about 0.3 e at most, in perchlorates, where our DFT code's match a calculation with all the electrons."}, "notes": ["Sites are numbered by element in the order of the structure's list, and are given only where an element's atoms differ by 0.05 e or more.", "A Bader charge is not an oxidation state: in a salt it's usually smaller, and in an alloy it also counts how the atoms share the space.", "Our own script averages the atoms' charges, and gives any maximum of the density on a bond between two like atoms of a non-metal or metalloid to those atoms.", "Electrons between the atoms, as in an electride, count as an atom's unless the density has a maximum there.", "The remaining notes are on the crystal's structure and ground state.", "Without a U, r²SCAN+rVV10 can turn an insulating sulfide or selenide with moments into a metal, as r²SCAN did GaV₄S₈ in our tests, though most such metals had no gap in HSE06 either.", "r²SCAN+rVV10 can give a metal moments that are too large, or that the real one lacks, and can choose the wrong order."], "caution": "The crystal's structure or ground state is in some doubt; see the notes after the results.", "structure": {"cell": {"a": 3.583, "c": 17.958}, "sites": [["Li", "1a", 0, 0, 0], ["Cr", "2c", 0, 0, 0.1786], ["Ti", "1b", 0, 0, 0.5], ["Se", "2d", "1/3", "2/3", 0.0958], ["Se", "2d", "1/3", "2/3", 0.4165], ["Se", "2d", "1/3", "2/3", 0.7448]], "relaxed_in": "r²SCAN+rVV10", "starting_structure": "a calculated one, made by putting other elements into a structure from the Materials Project or the Crystallography Open Database and relaxing it with the learned potential PET-OMat"}, "values": {"mean_charges_e": {"Li": 0.89, "Cr": 1.23, "Ti": 1.71, "Se": -0.84}, "charges_of_unlike_sites_e": {"Se1": -1.03, "Se2": -0.83, "Se3": -0.67}, "mean_basin_volumes_Å3": {"Li": 3.6, "Cr": 10.3, "Ti": 9.6, "Se": 27.6}}, "ground_state": {"method": "r²SCAN+rVV10", "program": "our DFT code", "energy_above_hull_meV_per_atom": 22, "magnetic_order": "antiferromagnetic", "kind_of_order_is_decided_in_this_method": false}, "notes_on_the_results": {"notes": ["The remaining notes are on the crystal's structure and ground state.", "The crystal's relaxation moved far from the starting structure.", "The magnetic order is undecided, since the lowest states are too close to rank with confidence."]}, "run_times": {"this_property": ["Our DFT code, r²SCAN+rVV10 single point with Bader charges (20 atoms, 392 k-points, spin-polarised): 82 s on 16 vCPUs (Intel Xeon)."]}}